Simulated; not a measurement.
{"formula": "KFeMo2O8", "space_group": "C2/c", "property": "phonon spectrum", "method": {"name": "harmonic phonons by finite displacements in r²SCAN+U", "program": "The DFT code for the forces and phonopy 4.13 for the interpolation, with our own scripts for the force constants and sums", "known_error": "In our tests of r²SCAN on magnetic insulators, mostly with a U, the highest optical frequency at Γ, without any longitudinal shift, was typically 1% from the measured one and at worst 35% (17 crystals), and the entropy, which lacks the spins' part, up to 22% too low (4)."}, "notes": ["The force constants are from frozen waves at 6 distinct wavevectors, on a superlattice that is at least 11 Å across.", "The LO–TO splitting is from Born charges and ε∞ found by perturbation theory with PBEsol+U, on the crystal as relaxed in PBEsol+U, with a U of 3.5 eV on Fe and 4.38 eV on Mo, so the longitudinal modes and the highest frequency are less sure than the rest.", "The sums over the modes are given whether or not the crystal survives to each temperature, and leave out anharmonicity, thermal expansion and the spins' part.", "An instability between the calculated wavevectors could be missed, as could a weak one to a uniform strain.", "The Debye temperature is that of a Debye spectrum with the same mean frequency, and can lie far from the usual one, which rests on the sound waves.", "Wavevectors q are in the reciprocal axes of the conventional cell.", "The remaining notes are on the crystal's structure and ground state.", "In our tests on oxides, the gap in r²SCAN with a U missed measured ones by 0.5 eV on average, and was about as often too wide as too narrow.", "r²SCAN+U can choose the wrong magnetic order, or give one to a crystal that really has none."], "caution": "Some of these results are doubtful; see the notes after them.", "values": {"has_imaginary_modes": false, "highest_frequency_cm-1": 985, "optical_frequencies_at_gamma_cm-1": [40, 41, 44, 48, 51, 59, 61, 65, 70, 94, 106, 108, 112, 122, 133, 134, 136, 138, 142, 143, 153, 156, 157, 178, 187, 191, 207, 229, 232, 237, 238, 269, 270, 298, 300, 307, 310, 330, 331, 340, 341, 343, 345, 348, 349, 351, 351, 370, 378, 382, 383, 403, 426, 761, 761, 780, 780, 781, 781, 803, 803, 878, 949, 949, 964, 969, 970, 974, 975], "frequencies_at_zone_boundary_cm-1": {"q = (0, 0, 1/2)": [24, 24, 26, 26, 30, 30, 57, 57, 60, 60, 66, 66, 96, 96, 114, 114, 126, 126, 136, 136, 142, 142, 149, 149, 163, 163, 177, 177, 202, 202, 232, 232, 236, 236, 271, 271, 299, 299, 308, 308, 333, 333, 340, 340, 342, 342, 347, 347, 356, 356, 380, 380, 381, 381, 427, 427, 761, 761, 780, 780, 781, 781, 803, 803, 949, 949, 963, 963, 972, 972, 975, 975], "q = (1/2, 1/2, 1/2)": [25, 46, 47, 58, 66, 69, 81, 84, 96, 98, 112, 115, 117, 119, 128, 128, 133, 141, 150, 155, 156, 157, 167, 171, 172, 189, 200, 204, 218, 220, 224, 235, 242, 245, 266, 270, 275, 280, 290, 292, 298, 300, 319, 320, 341, 345, 347, 353, 354, 362, 363, 367, 389, 396, 400, 407, 768, 776, 783, 800, 813, 829, 880, 885, 896, 900, 949, 955, 964, 966, 983, 983], "q = (1/2, 1/2, 0)": [30, 43, 49, 51, 58, 69, 86, 95, 98, 101, 103, 108, 119, 119, 126, 127, 139, 145, 148, 153, 156, 162, 164, 168, 172, 190, 200, 206, 218, 221, 222, 234, 243, 244, 266, 270, 275, 280, 290, 293, 298, 300, 318, 322, 337, 341, 351, 354, 354, 361, 362, 373, 392, 393, 400, 406, 768, 776, 783, 800, 813, 830, 877, 889, 891, 904, 949, 955, 964, 967, 981, 985], "q = (1, 0, 1/2)": [46, 46, 56, 56, 67, 67, 76, 76, 92, 92, 108, 108, 125, 125, 130, 130, 144, 144, 157, 157, 166, 166, 171, 171, 183, 183, 196, 196, 222, 222, 231, 231, 240, 240, 271, 271, 274, 274, 279, 279, 307, 307, 320, 320, 341, 341, 350, 350, 362, 362, 363, 363, 390, 390, 401, 401, 773, 773, 796, 796, 820, 820, 878, 878, 901, 901, 957, 957, 965, 965, 978, 978], "q = (1, 0, 0)": [47, 48, 49, 58, 64, 67, 71, 84, 90, 96, 100, 112, 122, 124, 128, 130, 147, 151, 157, 158, 165, 167, 169, 174, 176, 183, 196, 197, 221, 224, 227, 232, 240, 241, 270, 272, 274, 274, 279, 279, 305, 308, 317, 326, 337, 339, 345, 355, 358, 363, 367, 368, 388, 391, 399, 402, 772, 774, 796, 797, 818, 823, 876, 883, 892, 908, 957, 957, 963, 967, 975, 980]}, "dispersion_cm-1": {"(ζ, 0, 0)": {"ζ = 0": [0, 0, 0, 40, 41, 44, 48, 51, 59, 61, 65, 70, 96, 106, 108, 112, 122, 133, 134, 136, 138, 142, 143, 153, 157, 158, 178, 187, 191, 207, 229, 237, 237, 269, 270, 278, 298, 307, 310, 330, 331, 333, 340, 341, 343, 345, 348, 349, 351, 351, 375, 378, 382, 383, 403, 426, 761, 761, 780, 781, 781, 793, 803, 878, 934, 949, 949, 964, 969, 970, 974, 975], "ζ = 1/2*": [17, 25, 37, 55, 59, 62, 78, 80, 87, 89, 91, 97, 98, 108, 117, 123, 132, 140, 143, 147, 148, 150, 156, 158, 172, 179, 185, 187, 193, 193, 234, 234, 257, 261, 266, 271, 296, 297, 301, 306, 322, 325, 326, 329, 335, 344, 344, 352, 356, 357, 366, 373, 388, 392, 401, 405, 772, 772, 791, 793, 798, 803, 842, 878, 919, 925, 955, 959, 965, 970, 975, 978], "ζ = 1": [47, 48, 49, 58, 64, 67, 71, 84, 90, 96, 100, 112, 122, 124, 128, 130, 147, 151, 157, 158, 165, 167, 169, 174, 176, 183, 196, 197, 221, 224, 227, 232, 240, 241, 270, 272, 274, 274, 279, 279, 305, 308, 317, 326, 337, 339, 345, 355, 358, 363, 367, 368, 388, 391, 399, 402, 772, 774, 796, 797, 818, 823, 876, 883, 892, 908, 957, 957, 963, 967, 975, 980]}, "(0, ζ, 0)": {"ζ = 0": [0, 0, 0, 40, 41, 44, 48, 51, 59, 61, 65, 70, 94, 106, 108, 113, 122, 133, 134, 136, 138, 143, 143, 153, 156, 157, 179, 187, 191, 207, 233, 237, 238, 259, 270, 293, 300, 300, 307, 330, 331, 331, 340, 341, 343, 345, 348, 349, 351, 353, 370, 378, 383, 384, 403, 429, 761, 761, 780, 781, 781, 789, 803, 878, 922, 949, 949, 969, 970, 974, 975, 975], "ζ = 1/2*": [32, 58, 65, 76, 79, 85, 90, 90, 93, 94, 96, 110, 114, 121, 122, 132, 137, 139, 143, 150, 152, 154, 165, 171, 176, 176, 188, 193, 213, 213, 240, 241, 253, 254, 265, 267, 277, 278, 301, 303, 307, 308, 312, 316, 335, 335, 343, 348, 353, 359, 366, 373, 389, 394, 398, 408, 777, 778, 791, 791, 815, 822, 876, 886, 898, 902, 951, 951, 964, 964, 979, 985], "ζ = 1": [47, 48, 49, 58, 64, 67, 71, 84, 90, 96, 100, 112, 122, 124, 128, 130, 147, 151, 157, 158, 165, 167, 169, 174, 176, 183, 196, 197, 221, 224, 227, 232, 240, 241, 270, 272, 274, 274, 279, 279, 305, 308, 317, 326, 337, 339, 345, 355, 358, 363, 367, 368, 388, 391, 399, 402, 772, 774, 796, 797, 818, 823, 876, 883, 892, 908, 957, 957, 963, 967, 975, 980]}, "(0, 0, ζ)": {"ζ = 0": [0, 0, 0, 40, 42, 44, 48, 51, 59, 61, 65, 70, 94, 106, 108, 112, 124, 133, 134, 138, 140, 142, 143, 153, 157, 161, 178, 187, 195, 207, 229, 233, 237, 238, 269, 273, 298, 300, 307, 310, 330, 331, 340, 341, 343, 345, 348, 349, 351, 360, 378, 378, 382, 383, 421, 426, 761, 761, 780, 780, 781, 781, 803, 803, 949, 949, 953, 964, 970, 972, 974, 975], "ζ = 1/4*": [12, 12, 14, 35, 36, 39, 53, 54, 58, 62, 66, 68, 93, 102, 110, 114, 125, 129, 137, 137, 138, 143, 152, 152, 153, 165, 178, 182, 199, 205, 230, 233, 237, 237, 269, 272, 298, 299, 307, 309, 332, 332, 340, 341, 342, 344, 348, 348, 354, 358, 378, 379, 381, 383, 424, 427, 761, 761, 780, 780, 781, 781, 803, 803, 949, 949, 957, 965, 971, 972, 974, 975], "ζ = 1/2": [24, 24, 26, 26, 30, 30, 57, 57, 60, 60, 66, 66, 96, 96, 114, 114, 126, 126, 136, 136, 142, 142, 149, 149, 163, 163, 177, 177, 202, 202, 232, 232, 236, 236, 271, 271, 299, 299, 308, 308, 333, 333, 340, 340, 342, 342, 347, 347, 356, 356, 380, 380, 381, 381, 427, 427, 761, 761, 780, 780, 781, 781, 803, 803, 949, 949, 963, 963, 972, 972, 975, 975]}}, "density_of_states": {"bin_width_cm-1": 50, "percent_of_modes": [4, 11, 13, 11, 6, 8, 12, 10, 2, 0, 0, 0, 0, 0, 0, 6, 3, 3, 2, 8]}, "mean_frequency_cm-1": 363, "mean_frequency_by_element_cm-1": {"K": 117, "Fe": 243, "Mo": 299, "O": 425}, "debye_temperature_of_the_mean_frequency_K": 697, "widest_gap_cm-1": 332, "branch_groups": [{"branches": 56, "range_cm-1": [0, 429], "kinetic_energy_percent": {"O": 61, "Mo": 17, "Fe": 11, "K": 11}}, {"branches": 16, "range_cm-1": [761, 985], "kinetic_energy_percent": {"O": 85, "Mo": 14}}], "zero_point_energy_meV_per_atom": 67.5, "vibrational_free_energy_meV_per_atom": {"50 K": 67, "100 K": 64, "200 K": 51, "298 K": 31, "600 K": -69, "1000 K": -255}, "vibrational_entropy_J_per_K_mol_atoms": {"50 K": 2.8, "100 K": 7.8, "200 K": 16.8, "298 K": 23.8, "600 K": 38.5, "1000 K": 50.5}, "isochoric_heat_capacity_J_per_K_mol_atoms": {"50 K": 4.6, "100 K": 10.0, "200 K": 15.9, "298 K": 18.9, "600 K": 22.7, "1000 K": 24.1}, "isochoric_specific_heat_at_298_K_J_per_g_K": 0.547, "mean_on_site_force_constant_N_per_m": {"K": 36, "Fe": 230, "Mo": 976, "O": 260}, "rms_displacement_along_one_axis_at_298_K_Å": null, "rms_displacement_along_one_axis_at_0_K_Å": null, "rms_displacement_by_axis_at_298_K_Å": null}, "structure": {"cell": {"a": 9.866, "b": 5.606, "c": 14.361, "beta": 90.8}, "sites": [["K", "4e", 0, 0.0542, 0.25], ["Fe", "4a", 0, 0, 0], ["Mo", "8f", 0.1711, 0.4779, 0.6186], ["O", "8f", 0.0766, 0.2097, 0.5998], ["O", "8f", 0.0924, 0.2795, 0.0601], ["O", "8f", 0.1584, 0.0596, 0.4185], ["O", "8f", 0.1729, 0.4592, 0.2359]], "relaxed_in": "r²SCAN+U (U = 2.5 eV on Fe and 2.7 eV on Mo)", "starting_structure": "a calculated one from the Materials Project"}, "ground_state": {"method": "r²SCAN+U", "program": "dft", "energy_above_hull_meV_per_atom": 0, "magnetic_order": "antiferromagnetic"}, "notes_on_the_results": {"notes": ["No mode is imaginary at the wavevectors that were calculated. Between them the interpolation dips to 20i cm⁻¹ in a few modes, which is probably its own error. Calculated directly at q = (2/5, 0, 2/5), where it gave 19i, the lowest mode is 31 cm⁻¹. The interpolation dips at q = (1/4, 1/4, −1/2) too, where there is no direct result.", "The optical frequencies at Γ are without the shift of the longitudinal modes, which takes none above the highest.", "The zone's boundary is listed only where a wave doubles the cell. The softest mode there has 44% of its kinetic energy on Mo, 31% on O, 13% on Fe and 12% on K.", "The displacements are unsettled and may be far off, and the sums at 50 to 200 K are less sure than the rest, since they rest on the longest waves, which the interpolation makes too soft.", "The forces are those of its calculated antiferromagnetic order at 0 K.", "The dispersion's lines are in the reciprocal axes of the conventional cell, and run from Γ up to the wave that doubles the primitive cell. A point with * is interpolated, which is least sure for the lowest branches, and can make a real mode imaginary. At ζ = 0 the longitudinal modes have their shift for that direction. Here the interpolation may well make the lowest modes too soft.", "The remaining notes are on the crystal's structure and ground state.", "The crystal's relaxation began in space group P-3c1 with 24 atoms in the primitive cell, and didn't keep that symmetry."]}, "run_times": {"this_property": ["r²SCAN+U single point, 192 runs (spin-polarised): from 27 s (48 atoms, 40 k-points) to 6.4 min (240 atoms, 8 k-points) on 16 vCPUs, summing to 6.4 h.", "PBEsol+U single point, 2 runs (48 atoms, spin-polarised): 11 s (12 k-points) and 25 s (48 k-points) on 16 vCPUs (AMD EPYC).", "PBEsol+U relaxation (48 atoms, 12 k-points, spin-polarised, 9 steps): 27 s on 16 vCPUs (AMD EPYC).", "PBEsol+U single point with band energies, 2 runs (48 atoms, 48 k-points, spin-polarised): 52 s (bands at 31 k-points) and 82 s (bands at 47 k-points) on 16 vCPUs (AMD EPYC).", "PBEsol+U DFPT permittivity and Born charges with their ground state (48 atoms, 24 k-points, further k-points of its own for the field's response, spin-polarised): 2.6 min on 16 vCPUs (AMD EPYC).", "phonopy, phonon spectrum and thermal properties from given force constants (24 atoms): 36 s on 4 vCPUs (Intel Xeon).", "phonopy, phonon density of states from given force constants (24 atoms): 13 s on 4 vCPUs (Intel Xeon).", "phonopy, phonon dispersion from given force constants (24 atoms): 2 s on 4 vCPUs (Intel Xeon).", "Together these used 105 vCPU-hours."]}}